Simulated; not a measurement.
{"formula": "Sr2LaRh9", "space_group": "R-3m", "property": "Bader charges", "method": {"name": "r²SCAN, with Bader's analysis of the density", "program": "our DFT code", "known_error": "In our tests on over 100 crystals, our DFT code's and VASP's mean charges of an element differed by 0.01 e in the median, and by about 0.3 e at most, in perchlorates, where our DFT code's match a calculation with all the electrons."}, "notes": ["Sites are numbered by element in the order of the structure's list, and are given only where an element's atoms differ by 0.05 e or more.", "A Bader charge is not an oxidation state: in a salt it's usually smaller, and in an alloy it also counts how the atoms share the space.", "Our own script averages the atoms' charges, and gives any maximum of the density on a bond between two like atoms of a non-metal or metalloid to those atoms.", "Electrons between the atoms, as in an electride, count as an atom's unless the density has a maximum there."], "values": {"mean_charges_e": {"Sr": 1.29, "La": 1.61, "Rh": -0.47}, "charges_of_unlike_sites_e": {"Rh1": -0.68, "Rh2": -0.28, "Rh3": -0.49}, "mean_basin_volumes_Å3": {"Sr": 16.7, "La": 19.9, "Rh": 18.3}}, "structure": {"cell": {"a": 5.347, "c": 26.455}, "sites": [["Sr", "6c", 0, 0, 0.1411], ["La", "3a", 0, 0, 0], ["Rh", "3b", 0, 0, 0.5], ["Rh", "6c", 0, 0, 0.3317], ["Rh", "18h", 0.1636, 0.8364, 0.413]], "relaxed_in": "r²SCAN", "starting_structure": "a calculated one from the Alexandria database"}, "ground_state": {"method": "r²SCAN", "program": "our DFT code", "energy_above_hull_meV_per_atom": 18, "magnetic_order": "none"}, "run_times": {"this_property": ["Our DFT code, r²SCAN single point with Bader charges (12 atoms, 500 k-points): 37 s on 4 vCPUs (AMD EPYC)."]}}